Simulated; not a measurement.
{"film": "amorphous In–Ga–Zn oxide (In:Ga:Zn = 1:3:2)", "defect": "an oxygen vacancy", "method": "Plane-wave PAW DFT in VASP 6.6.1, with the potentials In_d, Ga_d_GW, Zn, O and H, at 450 eV, in a periodic amorphous cell of about 72 metal atoms, made self-consistent at the one k-point (¼, ¼, ¼). Each run begins with a rough one in PBEsol, which in a charged cell gives a BRMIX warning, as it starts from neutral atoms. Every run is a single point at a structure that r²SCAN relaxed in our DFT code, in a cell that a learned potential had quenched. A defect's structure is a minimum from a search about one site. It needn't be the lowest there, nor its charge the stable one. The cell has one defect for about 100 O, and a uniform background cancels any charge. Its O are matched to the perfect film's by the least movement, which also names any vacant site, and a distance from the defect is from the nearest of that site and its H. r²SCAN and LAK are meta-GGAs, and HSE06 is a screened hybrid. A quadrupole coupling, as NMR sees it, is C_Q = eQV_zz/h, where V_zz is the largest principal value in size of the electric field gradient at the nucleus, with the atoms at rest and no spin. η is that tensor's asymmetry, from 0 to 1, and near 1 the sign of C_Q means little. Q is 2.85783 for ²H, −25.58 for ¹⁷O, 772 for ¹¹⁵In, 107 for ⁷¹Ga and 122 for ⁶⁷Zn, in mb (Pyykkö, Mol. Phys. 116, 1328, 2018), the last good to 8%. The cores are frozen, so their polarisation is left out. The atoms described are any H, any hydroxyl's O, the nearest metal to any H on metal and, where electrons are trapped, the nearby metal or pair of metals whose spheres gain most s electrons in r²SCAN. Beside an H, those must also match the metals that hold the electrons in our DFT code. If that leaves no O or no metal, the most changed one is added, which is that within 4 Å whose 1s level the defect moves most, up or down. In, Ga and Zn count as bonded to O within 2.65, 2.35 and 2.5 Å, and to H within 2.45, 2.2 and 2.25, and H to O within 1.3.", "film's_making": "The film is modelled by 8 cubic, periodic and stoichiometric cells of 168 atoms, with no surface and no hydrogen of their own. A learned potential cooled each from a melt, at 10 K/ps from 1,900 to 700 K, at no pressure. r²SCAN relaxed the cells to zero pressure, though a cube keeps a shear stress of about 1 GPa, and aged them: it put a vacancy (neutral, and +2) or a proton at each O, or a hydride beside each metal atom, relaxed, undid that and relaxed again, and kept any form that was over 0.04 eV lower with no O–O or metal–metal bond. A wider search can still find lower ones. A sputtered or ALD film isn't made so, and its structure may differ.", "known_errors": "Against PySCF's r²SCAN with all electrons in 11 small molecules, the gradients at In, Ga and Zn were on average 10 to 12% too small with the usual potentials, and 2 to 4% with semicore ones, which free the next s and p shells. With either they were about 4% too small at O, and 3% too large at H. In four cells of amorphous InGaZnO₄, semicore potentials raised In's by 10%, Ga's by 9% and Zn's by 4%. No value here is corrected for that. In five defects' cells with the usual potentials, a cutoff of 600 eV or four k-points moved an element's in r²SCAN by under 1% on average. No larger cell was tried, and no second code has repeated a film.", "lab_check": "Against seven measured couplings of Zn, Ga and O in crystalline oxides and hydroxides, r²SCAN's median miss was 20%, which misses our bar of 15%, LAK's 20% and HSE06's 18%. r²SCAN's were 20 to 26% too small at three Ga, 43% at the one Zn, and up to 17% too large at three O. With semicore potentials, which we tried afterwards, its median miss was 18%. We found none at In or H, or in a film.", "series": "Quadrupole couplings: oxygen vacancies in amorphous In–Ga–Zn oxide (In:Ga:Zn = 1:3:2)", "cell": {"name": "cell 8, site 108, from a later search", "atoms_with_no_defect": "In12 Ga36 Zn24 O96", "side_Å": 12.84, "film's_density_g/cm³": 5.48}, "charge": "+2", "metals_about_the_vacant_site_in_the_perfect_film": "InGa2Zn", "atoms_within_4_Å_of_the_defect_or_described_below,_by_their_numbers_in_this_cell,_xyz_in_Å": "the vacant site: 0.00 0.00 0.00; O 164: -0.52 1.12 -0.62; In 2: 1.31 1.51 0.40; Ga 34: -2.16 0.86 0.17; Zn 56: 1.79 -0.95 -1.25; Ga 25: -0.48 -0.53 2.33; O 83: -2.00 -0.65 1.22; O 94: 0.17 -2.04 1.49; O 92: 0.72 0.81 2.33; O 107: 2.51 -0.62 0.51; In 1: -1.10 -2.47 -0.23; O 124: 0.64 -2.46 -1.42; Zn 63: -0.26 1.52 -2.54; O 120: 1.06 0.06 -2.86; Ga 43: 2.01 -2.11 1.49; O 142: -1.81 -1.74 -2.13; O 140: 2.46 1.82 -1.31; O 121: -2.34 2.25 1.34; O 78: 0.61 3.28 1.44; O 72: -3.51 0.48 -1.03; In 0: -0.04 -1.73 -3.38", "about_this_form": ["The film doesn't go back once this defect is undone, so its changes include a lasting rearrangement."], "nuclei": [{"nucleus": "¹⁷O of atom 83", "is": "the most changed O within 4 Å", "neighbours_(and_how_many_O_each_metal_has)": "Ga at 1.85 Å (4 O), Ga at 1.89 Å (4 O), Ga at 1.98 Å (5 O), In at 2.49 Å (6 O)", "from_the_defect_Å": 2.43, "in_the_perfect_film": "Ga at 1.88 Å (5 O), Ga at 1.92 Å (5 O), Ga at 1.93 Å (5 O), In at 2.39 Å (6 O)", "moved_from_there_Å": 0.16, "in_the_perfect_film_in_r²SCAN": {"C_Q_MHz": 3.13, "η": 0.78}, "C_Q_MHz": {"r²SCAN": 3.72, "LAK": 3.53, "HSE06": 3.81}, "η": {"r²SCAN": 0.31, "LAK": 0.32, "HSE06": 0.29}}, {"nucleus": "⁷¹Ga of atom 34", "is": "the most changed metal within 4 Å", "neighbours": "O at 1.83, 1.84, 1.85 and 1.85 Å; nearest metal Zn at 2.90 Å", "from_the_defect_Å": 2.33, "in_the_perfect_film": "O at 1.85, 1.86, 1.92, 1.96 and 1.98 Å; nearest metal Ga at 2.85 Å", "moved_from_there_Å": 0.4, "in_the_perfect_film_in_r²SCAN": {"C_Q_MHz": 6.5, "η": 0.47}, "C_Q_MHz": {"r²SCAN": -7.4, "LAK": -7.4, "HSE06": -7.7}, "η": {"r²SCAN": 0.95, "LAK": 0.98, "HSE06": 0.97}}], "other_atoms_within_4_Å": {"columns": "the atom (and its neighbours), its distance from the defect in Å, C_Q in MHz in the perfect film in r²SCAN, the same here in r²SCAN, LAK and HSE06, and η here in r²SCAN", "rows": ["O 164 (InGaZn, was InGa2Zn) 1.39 2.29 4.60 4.24 4.85 0.60", "In 2 (6 O) 2.04 -148 252 250 265 0.65", "Zn 56 (4 O, was 5 O) 2.38 13.7 28.1 28.6 28.4 0.39", "Ga 25 (4 O, was 5 O) 2.43 16.5 19.3 19.3 20.1 0.32", "O 94 (InGa2) 2.53 4.27 4.18 3.88 4.39 0.09", "O 92 (InGa2, was In2Ga2) 2.58 3.73 -3.60 -3.38 -3.73 0.85", "O 107 (InGaZn2) 2.64 -2.57 2.71 2.63 2.78 0.49", "In 1 (6 O) 2.72 253 292 289 307 0.65", "O 124 (In2Zn2) 2.92 -1.64 -1.80 -1.68 -1.91 0.17", "Zn 63 (4 O) 2.97 -12.7 15.7 16.0 16.0 0.95", "O 120 (InGaZn2) 3.05 3.31 3.05 2.86 3.18 0.41", "Ga 43 (4 O) 3.27 13.4 -9.9 -9.9 -10.5 0.58", "O 142 (In2Ga) 3.29 3.49 3.99 3.62 4.29 0.32", "O 140 (InGa2, was InGaZn) 3.33 4.11 4.07 3.74 4.27 0.06", "O 121 (Ga3) 3.51 -3.53 5.08 4.78 5.26 0.37", "O 78 (InGa2) 3.63 2.89 4.11 3.88 4.28 0.34", "O 72 (Ga2Zn) 3.69 -4.24 -4.70 -4.50 -4.87 0.56", "In 0 (6 O) 3.80 -65 162 162 170 0.46"]}, "run_times": ["r²SCAN ground state, with core levels and field gradients, in VASP, 2 runs (167 to 168 atoms): 898 to 909 s each on 16 vCPUs (AMD EPYC, Intel Xeon).", "LAK ground state, with core levels and field gradients, in VASP (167 atoms): 836 s on 16 vCPUs (Intel Xeon).", "HSE06 ground state, with core levels and field gradients, in VASP (167 atoms): 3,185 s on 16 vCPUs (Intel Xeon)."]}